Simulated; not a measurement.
{"formula": "PdAu5Zn6", "space_group": "Immm", "property": "Mössbauer parameters", "of": {"nucleus": "197Au"}, "method": {"name": "r²SCAN", "program": "dft", "known_error": "Those of linear gold(I) were 11 to 38% too small, and those of square-planar gold(III) up to 1.9 mm/s off, most of all where the measured one is near zero."}, "notes": ["Spin–orbit coupling is left out, which can move the gradients at and beside Au. In our tests it moved some heavy elements' by next to nothing, and Bi's in Bi₂Se₃ by over half."], "caution": "Some of these results are doubtful; see the notes after them.", "structure": {"cell": {"a": 4.429, "b": 6.229, "c": 13.331}, "sites": [["Pd", "2a", 0, 0, 0], ["Au", "2d", 0.5, 0, 0.5], ["Au", "4i", 0, 0, 0.3315], ["Au", "4j", 0.5, 0, 0.1663], ["Zn", "4h", 0, 0.2569, 0.5], ["Zn", "8l", 0, 0.2466, 0.1629]], "relaxed_in": "r²SCAN", "starting_structure": "a calculated one from the Alexandria database"}, "values": {"sites": {"Au1": {"isomer_shift_mm_per_s": null, "quadrupole_splitting_mm_per_s": -0.8, "Vzz_1e21_V_per_m2": -7.5, "asymmetry": 0.17, "Vzz_axis": "along b"}, "Au2": {"isomer_shift_mm_per_s": null, "quadrupole_splitting_mm_per_s": -0.08, "Vzz_1e21_V_per_m2": -0.72, "asymmetry": 0.68, "Vzz_axis": "along a"}, "Au3": {"isomer_shift_mm_per_s": null, "quadrupole_splitting_mm_per_s": 0.31, "Vzz_1e21_V_per_m2": 2.88, "asymmetry": 0.37, "Vzz_axis": "along b"}}}, "ground_state": {"method": "r²SCAN", "program": "dft", "energy_above_hull_meV_per_atom": 8, "magnetic_order": "none"}, "notes_on_the_results": {"notes": ["The parameters are for atoms at rest. Velocities are for the γ ray of 77.3 keV. The splitting has the sign of eQVzz, for the ground level's tabulated quadrupole moment Q of +547 mb (Stone, IAEA, INDC(NDS)-0833, 2021). A site's number counts its element's sites in the structure's order.", "At Au1 the isomer shift comes out as +2.07 mm/s.", "At Au1, a coarser mesh of k-points changes the quadrupole splitting by 0.04 mm/s.", "At Au2 the isomer shift comes out as +2.12 mm/s.", "At Au2, a coarser mesh of k-points changes the quadrupole splitting by 0.01 mm/s.", "At Au3 the isomer shift comes out as +2.03 mm/s.", "At Au3, a coarser mesh of k-points changes the quadrupole splitting by 0.02 mm/s.", "By Löwdin's projections in the DFT code, Au1's d orbitals hold 9.78 electrons, and dxy + dx²−y² − (dxz + dyz)/2 − dz² is 0.00, with z along the axis of Vzz; Au2's d orbitals hold 9.79 electrons, and dxy + dx²−y² − (dxz + dyz)/2 − dz² is 0.00, with z along the axis of Vzz; Au3's d orbitals hold 9.78 electrons, and dxy + dx²−y² − (dxz + dyz)/2 − dz² is 0.00, with z along the axis of Vzz. These counts move charge from anions to cations, so they compare only between sites with like neighbours, and to about 0.03 electron. A positive imbalance makes Vzz more positive, but uneven p orbitals, which aren't counted, often outweigh it.", "The isomer shift is against a source in Pt, from the density at the nucleus by a straight line that is fitted to the measured shifts of 12 sites. It misses those by nearly a fifth of their range, so the shift isn't given as a value."]}, "run_times": {"this_property": ["r²SCAN single point with electric field gradients (12 atoms, 1,080 k-points): 51 s on 4 vCPUs (Intel Xeon).", "r²SCAN single point with electric field gradients on a coarser k-mesh as a check (12 atoms, 480 k-points): 44 s on 4 vCPUs (Intel Xeon).", "r²SCAN single point (12 atoms, 480 k-points): 56 s on 4 vCPUs (AMD EPYC).", "Together these used 10 vCPU-minutes."]}}